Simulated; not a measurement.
{"formula": "CsK5O", "space_group": "C2/c", "property": "electric field gradients and quadrupole couplings", "method": {"name": "r²SCAN", "program": "dft", "known_error": "In our tests on 74 crystals, 83 quadrupole couplings of various elements lay typically 10% from the measured ones, and within 25% four times in five, though small ones can be far off."}, "notes": ["The gradients are for atoms at rest. Vzz is the tensor's principal value of largest size. A coupling is the size of eQVzz/h, for the isotope's tabulated quadrupole moment Q (Stone, IAEA, INDC(NDS)-0833, 2021). A site's number counts its element's sites in the structure's order."], "caution": "Some of these results are doubtful; see the notes after them.", "values": {"sites": {"Cs": {"Vzz_1e21_V_per_m2": 12.7, "asymmetry": 0.31, "isotope": "133Cs", "quadrupole_coupling_size_MHz": 1.06, "highest_NQR_line_MHz": 0.224}, "K1": {"Vzz_1e21_V_per_m2": 3.99, "asymmetry": 0.75, "Vzz_axis": "at 89° to its shortest bond (to O)", "isotope": "39K", "quadrupole_coupling_size_MHz": 5.82, "highest_NQR_line_MHz": 3.17}, "K2": {"Vzz_1e21_V_per_m2": 0.32, "asymmetry": 0.73, "isotope": "39K", "quadrupole_coupling_size_MHz": 0.466, "highest_NQR_line_MHz": 0.253}, "K3": {"Vzz_1e21_V_per_m2": -5.24, "asymmetry": 0.24, "Vzz_axis": "towards a neighbouring O", "isotope": "39K", "quadrupole_coupling_size_MHz": 7.64, "highest_NQR_line_MHz": 3.86}, "O": {"Vzz_1e21_V_per_m2": 1.04, "asymmetry": 0.27, "isotope": "17O", "quadrupole_coupling_size_MHz": 0.646, "highest_NQR_line_MHz": 0.191}}}, "structure": {"cell": {"a": 10.878, "b": 21.021, "c": 8.647, "beta": 124.05}, "sites": [["Cs", "4e", 0, 0.0966, 0.25], ["K", "4e", 0, 0.9218, 0.25], ["K", "8f", 0.0504, 0.3007, 0.0305], ["K", "8f", 0.2176, 0.4965, 0.8039], ["O", "4a", 0, 0, 0]], "relaxed_in": "r²SCAN", "starting_structure": "a calculated one from the Alexandria database"}, "ground_state": {"method": "r²SCAN", "program": "dft", "energy_above_hull_meV_per_atom": 31, "magnetic_order": "none"}, "notes_on_the_results": {"notes": ["At K2, a coarser mesh of k-points changes the gradient by 24%.", "At Cs and O, a coarser mesh of k-points may change the gradient by up to a quarter, or by 0.04 × 10²¹ V/m² where it is small."]}, "run_times": {"this_property": ["r²SCAN single point with electric field gradients, 2 runs (14 atoms): 17 s (120 k-points) and 39 s (240 k-points) on 16 vCPUs (Intel Xeon)."]}}